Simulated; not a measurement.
{"formula": "Sc6Zr2O", "space_group": "C2/m", "property": "phonon-limited electrical resistivity", "method": {"name": "An attempt at harmonic phonons and their coupling to the electrons by linear response in r²SCAN, without spin–orbit coupling, and then at the Boltzmann equation, whose result our own script scales to the converged plasma energy", "program": "dft", "known_error": "In our tests it gave 0.35 to 1.6 times the measured resistivities of 37 compounds, and typically 0.85 times."}, "notes": ["Spin fluctuations are left out, and if they are strong here they would add to the resistivity."], "caution": "Some of these results are doubtful; see the notes after them.", "values": {"resistivity_300K_microohm_cm": null}, "structure": {"cell": {"a": 11.775, "b": 3.207, "c": 10.168, "beta": 90.94}, "sites": [["Sc", "4i", 0.1676, 0, 0.1257], ["Sc", "4i", 0.4378, 0, 0.6221], ["Sc", "4i", 0.4341, 0, 0.1256], ["Zr", "4i", 0.1765, 0, 0.6227], ["O", "2a", 0, 0, 0]], "relaxed_in": "r²SCAN", "starting_structure": "a calculated one from the Alexandria database"}, "ground_state": {"method": "r²SCAN", "program": "dft", "energy_above_hull_meV_per_atom": 59, "magnetic_order": "antiferromagnetic"}, "notes_on_the_results": {"notes": ["No value is given. The ground state has moments, which a run in PBEsol didn't keep, and this calculation is of the crystal without them.", "The run's numbers follow all the same. They may be far off.", "The DFT code relaxed the crystal again in r²SCAN, where its volume is 0.5% larger, its cell's proportions change by 6% and its atoms move by up to 0.26 Å. Linear response gave its harmonic phonons and their coupling to the electrons, on a mesh that stands for a supercell 12 Å wide. The electrons' smearing of 0.4 eV, with which the phonons were calculated, can hide a weak charge-density wave. For the sums over the Fermi surface, the phonons and their coupling were interpolated onto a much denser mesh.", "By the Boltzmann equation, phonons give a perfect crystal 162 μΩ cm at 300 K, as the inverse of its mean conductivity. Its principal values are 87.8 along b, 227 at 17° to c and 363 at 13° to a.", "Carriers, in r²SCAN: a plasma energy of 2.39 eV, 1.13 states per eV per atom at the Fermi level, and a root mean square speed of 0.20 × 10⁶ m/s. The plasma energy is a root mean square over directions. Its principal values are 1.36 at 12° to a, 1.76 at 17° to c and 3.49 along b.", "Scattering: λ = 0.59, and λ_tr = 0.84 with each collision counted by how much it turns the current. Half of λ_tr comes from phonons under 12.4 meV. The lifetime, by Drude's formula, is 5.30 fs.", "In μΩ cm, the resistivity is 1207 λ_tr over the square of the plasma energy in eV, times 0.97 for how fully 300 K excites the phonons, and times 0.95 for the rest: the current favours the states that scatter least, and the bands change within kT of the Fermi level. With only the temperature and the phonons' excitation changed, as in Ziman's formula, it rises by 0.355% per K at 300 K, and falls to 28.9 μΩ cm at 77 K, where that formula errs high. Half of the resistivity at 77 K comes from phonons under 11.4 meV.", "The mean free path, weighted by the current, is 1.31 nm. That is so short that a real crystal's resistivity would begin to saturate, below this value. A square wire 8 nm wide along b, the best of three directions at right angles, would have 95.6 μΩ cm, if its walls scatter every electron diffusely. Wires in other directions may differ: in our two tests on cubic metals, they gave up to 7% more in NiAl, and about twice as much in ReO₃.", "By Drude's formula, the resistivity is scaled from the plasma energy on the Fermi surface's mesh to the converged one. The mean free path isn't scaled, and its change with the mesh isn't given. With an eighth of the points on the mesh for the Fermi surface, the resistivity comes out within 1%, and the wire's differs by under 1%. The density of states on the mesh for the Fermi surface is 8% below the converged one, so λ is probably about as much too low. The figure that is given for the states at the Fermi level is the converged one, and not the mesh's. There were 2 runs, in which the phonons' mesh, the k-points and the Fermi surface's mesh stood for supercells of the following widths. At 12, 35 and 94 Å, the Fermi surface wasn't well resolved, and λ was 0.59. The run at 12, 35 and 141 Å gave this result. The phonons' own mesh wasn't refined. At q = (0, 0, 0.5), q = (0.5, 0.5, 0), q = (0.5, 0.5, −0.5) and q = (1, 0, 0) in the reciprocal axes of the cell that is given, where a distortion would double the primitive cell, the phonons are merely interpolated, so an instability there could be missed.", "The remaining notes are on the crystal's structure and ground state.", "DFT often gives a metal weak moments that the real one lacks, so this one's may not be real."]}, "run_times": {"this_property": ["r²SCAN single point, 2 runs (9 atoms): 9 s (60 k-points) and 49 s (540 k-points) on 4 vCPUs (Intel Xeon Platinum 8488C).", "r²SCAN relaxation (9 atoms, 192 k-points, 10 steps): 64 s on 4 vCPUs (Intel Xeon 6975P-C).", "r²SCAN DFPT electron–phonon coupling with its ground state, Boltzmann resistivity and Eliashberg equations, 2 runs (9 atoms, 270 k-points, 10-point q-mesh): 83 min (5,120-point fine k- and q-mesh) and 2.3 h (17,280-point fine k- and q-mesh) on 60 vCPUs.", "Together these used 220 vCPU-hours."]}}